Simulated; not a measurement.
{"formula": "TiRh2Zn", "space_group": "P4/mmm", "property": "electric field gradients and quadrupole couplings", "method": {"name": "r²SCAN", "program": "dft", "known_error": "In our tests on 74 crystals, 83 quadrupole couplings of various elements lay typically 10% from the measured ones, and within 25% four times in five, though small ones can be far off."}, "notes": ["The gradients are for atoms at rest. Vzz is the tensor's principal value of largest size. A coupling is the size of eQVzz/h, for the isotope's tabulated quadrupole moment Q (Stone, IAEA, INDC(NDS)-0833, 2021)."], "caution": "Some of these results are doubtful; see the notes after them.", "structure": {"cell": {"a": 4.14, "c": 3.22}, "sites": [["Ti", "1a", 0, 0, 0], ["Rh", "2e", 0, 0.5, 0.5], ["Zn", "1c", 0.5, 0.5, 0]], "relaxed_in": "r²SCAN", "starting_structure": "a calculated one from the Open Quantum Materials Database"}, "values": {"sites": {"Ti": {"Vzz_1e21_V_per_m2": -0.96, "asymmetry": 0.0, "isotope": "49Ti", "quadrupole_coupling_size_MHz": 5.73, "highest_NQR_line_MHz": 1.23}, "Rh": {"Vzz_1e21_V_per_m2": -7.35, "asymmetry": 0.4}, "Zn": {"Vzz_1e21_V_per_m2": 0.2, "asymmetry": 0.0, "Vzz_axis": "along c", "isotope": "67Zn", "quadrupole_coupling_size_MHz": 0.583, "highest_NQR_line_MHz": 0.175}}}, "ground_state": {"method": "r²SCAN", "program": "dft", "energy_above_hull_meV_per_atom": 51, "magnetic_order": "none"}, "notes_on_the_results": {"notes": ["At Ti and Rh, a coarser mesh of k-points may change the gradient by up to a quarter, or by 0.04 × 10²¹ V/m² where it is small.", "The remaining notes are on the crystal's structure and ground state.", "The crystal lies 51 meV per atom above another structure of this formula, one from the Materials Project in space group Fm-3m."]}, "run_times": {"this_property": ["r²SCAN single point with electric field gradients (4 atoms, 17,328 k-points): 22 s on 16 vCPUs (Intel Xeon).", "r²SCAN single point with electric field gradients (4 atoms, 6,800 k-points): 23 s on 4 vCPUs (AMD EPYC).", "Together these used 7.4 vCPU-minutes."]}}